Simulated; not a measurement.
{"formula": "RuTeSe", "space_group": "Fdd2", "property": "orbital make-up of the electronic states", "method": {"name": "r²SCAN, with Löwdin's projections of the states", "program": "our DFT code", "known_error": "In our tests on 61 crystals, our DFT code and VASP agreed within 0.05 eV on a centre and 1 point on a share nine times in ten, but another choice of orbitals often changes a share by 10 to 60% of itself, and typically moves a centre by 0.1 eV, or by 0.3 for an early metal's d and 0.7 for a metal's p."}, "notes": ["Our DFT code projects the states on free atoms' orbitals, made orthogonal by Löwdin's method, and our own script averages over energy, so counts and shares are approximate.", "A shell's centre is the mean energy of the middle 80% of its filled states, over all its element's atoms, and its marks are the means around their 10% and 90% points. Its count includes its share of the bonds, so a formally empty shell has one too.", "Energies are from the valence-band top, and states are counted down to −12 eV, or −17 for Te 5s, Te 5p and Se 4p. A shell may have gaps between its marks, so its centre is a mean and needn't be a level. Weight in a distant band can pull a mark far out, and the centre too.", "The shares of the highest filled and the lowest empty state are means over any states that are degenerate with them. Those within 0.3 eV can differ, since a flatter band nearby can outweigh that state.", "The rest of the states lies in shells that aren't named, such as most elements' outer s, or in no orbital, as between the atoms. Most metals' empty p shells aren't projected on, so their neighbours' counts and shares take in part of that weight.", "These states are calculated without spin–orbit coupling, which would split Se 4p and Te 5p."], "caution": "The crystal's structure or ground state is in some doubt; see the notes after the results.", "structure": {"cell": {"a": 10.287, "b": 12.464, "c": 7.81}, "sites": [["Ru", "16b", 0.0048, 0.2425, 0], ["Te", "16b", 0.1071, 0.0702, 0.5005], ["Se", "16b", 0.1095, 0.0616, 0.999]], "relaxed_in": "r²SCAN", "starting_structure": "a calculated one from the Alexandria database"}, "values": {"filled_shells": {"Ru 4d": {"electrons_per_atom": 7.3, "centre_eV": -2.22, "lower_mark_eV": -5.0, "upper_mark_eV": -0.8}, "Te 5s": {"electrons_per_atom": 1.7, "centre_eV": -12.02, "lower_mark_eV": -13.5, "upper_mark_eV": -8.3}, "Te 5p": {"electrons_per_atom": 3.9, "centre_eV": -3.92, "lower_mark_eV": -6.6, "upper_mark_eV": -1.2}, "Se 4p": {"electrons_per_atom": 4.2, "centre_eV": -3.97, "lower_mark_eV": -6.0, "upper_mark_eV": -1.4}}, "shares_within_0.3_eV_of_the_valence_band_top_percent": {"Ru 4d": 50, "Te 5p": 26, "Se 4p": 20, "Te 5s": 1, "the rest": 4}, "shares_within_0.3_eV_of_the_conduction_band_bottom_percent": {"Ru 4d": 45, "Se 4p": 37, "Te 5p": 7, "Te 5s": 4, "the rest": 9}, "shares_of_the_highest_filled_state_percent": {"Te 5p": 36, "Ru 4d": 31, "Se 4p": 29, "the rest": 3}, "shares_of_the_lowest_empty_state_percent": {"Se 4p": 63, "Ru 4d": 17, "Te 5p": 11, "Te 5s": 2, "the rest": 7}}, "ground_state": {"method": "r²SCAN", "program": "our DFT code", "energy_above_hull_meV_per_atom": 72, "magnetic_order": "none"}, "notes_on_the_results": {"notes": ["The remaining notes are on the crystal's structure and ground state.", "Another structure of this formula, one from the Materials Project in space group P2_13, lies 56 meV per atom below the crystal.", "Without spin–orbit coupling, a narrow gap in r²SCAN of a compound of Sb, Te, Hg or Tl can be too wide as well as too narrow."]}, "run_times": {"this_property": ["Our DFT code, r²SCAN single point with density of states (12 atoms, 6×6×6 k-mesh, 10×10×10 k-mesh for the density of states): 48 s on 16 vCPUs (AMD EPYC)."]}}